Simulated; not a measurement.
{"formula": "Ba3Mg7Zn4", "space_group": "C2/m", "property": "optical response and colour of a metal", "method": {"name": "r²SCAN", "program": "dft", "known_error": "In our tests on 21 metals, its reflectance near 633 nm missed the measured one by 4 percentage points in the median, but by 19 to 28 in copper, TiN and AuAl₂, and in an earlier test by 38 in VN."}, "notes": ["The spectrum is that of independent particles, without local fields or spin–orbit coupling. The free electrons' damping isn't calculated, but taken as 0.1 eV. The transitions between bands are smeared by 0.1 eV, and their lifetimes, which would smooth peaks and dips, are left out.", "A reflectance is a flat surface's at normal incidence, and the colour is that of its mirror reflection in daylight. They and ε are means over polarisations. The film is free-standing and has that mean ε, and the sunlight is AM1.5G. The sphere is far smaller than the wavelength, and a value for a range is a mean over photon energy.", "The lowest plasmon is taken as the first energy at which ε₁ rises through zero with an ε₂ under 2, or under 5 if that zero is sharp. The strongest peak of energy loss can lie far higher. Over 8 eV ε₁ often grazes zero, so the plasmon can be many eV wide, and another zero could have counted. Its energy hasn't been tested against measurement."], "structure": {"cell": {"a": 17.807, "b": 4.97, "c": 10.14, "beta": 122.62}, "sites": [["Ba", "2a", 0, 0, 0], ["Ba", "4i", 0.3011, 0, 0.2964], ["Mg", "2c", 0, 0, 0.5], ["Mg", "4i", 0.1533, 0, 0.4275], ["Mg", "4i", 0.3251, 0, 0.9794], ["Mg", "4i", 0.4956, 0, 0.693], ["Zn", "4i", 0.1243, 0, 0.8321], ["Zn", "4i", 0.3371, 0, 0.7001]], "relaxed_in": "r²SCAN", "starting_structure": "a calculated one from the Alexandria database"}, "values": {"unscreened_plasma_energy_of_free_electrons_eV": 2.87, "least_unscreened_plasma_energy_over_polarisations_eV": 2.37, "polarisation_of_plasmon_and_onset": "in the direction in which the crystal conducts best", "lowest_plasmon_eV": 10.03, "interband_onset_eV": null, "reflectance_percent": {"450 nm": 61, "550 nm": 65, "633 nm": 69, "650 nm": 69}, "permittivity_at_633_nm": {"ε1": -12, "ε2": 14}, "interband_ε2": {"0.5 eV": 110, "0.75 eV": 62, "1 eV": 41, "1.25 eV": 35, "1.5 eV": 26, "2 eV": 14, "3 eV": 8.1, "5 eV": 2.6}, "plasmonic_quality_−ε1/ε2_at_633_nm": 0.86, "colour_CIELAB": {"L*": 85, "a*": 1, "b*": 4, "C*": 4}, "sunlight_absorbed_by_an_opaque_piece_percent": 31, "daylight_through_a_10_nm_film_percent": 32, "width_of_hyperbolic_range_eV": 0.0, "absorption_of_a_small_sphere_in_water_um2_per_um3": {"400 to 700 nm": 22, "700 to 1350 nm": 4.1}, "mean_interband_ε2_from_800_to_2500_nm": 50}, "ground_state": {"method": "r²SCAN", "program": "dft", "energy_above_hull_meV_per_atom": 44, "magnetic_order": "none"}, "notes_on_the_results": {"notes": ["The free electrons' plasma energy is 2.87 eV (3.2 along b, 3.0 nearly perpendicular to the bc plane and 2.4 at 6° from c). The plasmon is given for light polarised in the direction in which the crystal conducts best. With the transitions between bands, the lowest plasmon lies at 10.03 eV, where that polarisation's ε₁ rises through zero and ε₂, with the free electrons' part, is 0.33.", "For light polarised in the direction in which the crystal conducts best, the ε₂ of the transitions between bands is already over 1 at 0.3 eV, the lowest energy that is looked at, so no onset is given. A clear window, in which it stays under 1 just above the plasmon, is looked for only where the plasmon lies under 5 eV.", "At 633 nm, depending on the polarisation, the reflectance runs from 65 to 73%, a contrast of 8 points.", "The absorption of a small sphere of it in water has no strong, clear peak between 0.5 and 5 eV, but rises to 191 μm² per μm³ by 5 eV. The sphere's plasmon needs ε₁ near −3.5 and a small ε₂.", "From 0.37 eV to 0.54 eV, ε₁ is negative for one polarisation and positive for another. But to count as hyperbolic it has to be larger in size than ε₂ in both, and no such range is 0.05 eV wide. Within that stretch it comes nearest at 0.46 eV, where ε is −45 + 131i at 52° from a and 4.5 + 100i at 20° from c."]}, "run_times": {"this_property": ["r²SCAN single point with independent-particle optics (14 atoms, 189 k-points, 195 bands, k·p interpolation between the k-points): 72 s on 16 vCPUs (AMD EPYC)."]}}